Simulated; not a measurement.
{"formula": "La2CoSi3", "space_group": "P6/mmm", "property": "electric field gradients and quadrupole couplings", "method": {"name": "r²SCAN", "program": "dft", "known_error": "In our tests on 74 crystals, none a known magnet or with a U, 83 quadrupole couplings lay typically 10% from the measured ones, but small ones can be far off, and in four salts with nearly degenerate d orbitals Fe's Mössbauer splittings were mostly 1.6 to 3 times too large."}, "notes": ["The gradients are for atoms at rest. Vzz is the tensor's principal value of largest size. A coupling is the size of eQVzz/h, for the isotope's tabulated quadrupole moment Q (Stone, IAEA, INDC(NDS)-0833, 2021). A site's number counts its element's sites in the structure's order."], "caution": "Some of these results are doubtful; see the notes after them.", "values": {"sites": {"La1": {"Vzz_1e21_V_per_m2": 1.72, "asymmetry": 0.87, "isotope": "139La", "quadrupole_coupling_size_MHz": 8.57, "highest_NQR_line_MHz": 1.69}, "La2": {"Vzz_1e21_V_per_m2": -5.6, "asymmetry": 0.51, "isotope": "139La", "quadrupole_coupling_size_MHz": 27.9, "highest_NQR_line_MHz": 5.81}, "Co": {"Vzz_1e21_V_per_m2": 7.02, "asymmetry": 0.56, "Vzz_axis": "along c", "isotope": "59Co", "quadrupole_coupling_size_MHz": 71.3, "highest_NQR_line_MHz": 14.8}, "Si": {"Vzz_1e21_V_per_m2": 2.35, "asymmetry": 0.47}}}, "structure": {"cell": {"a": 8.142, "c": 4.402}, "sites": [["La", "1a", 0, 0, 0], ["La", "3f", 0.5, 0, 0], ["Co", "2d", "1/3", "2/3", 0.5], ["Si", "6m", 0.1712, 0.3424, 0.5]], "relaxed_in": "r²SCAN", "starting_structure": "a guess, made by putting other elements into a structure that a learned potential had relaxed, and scaling its cell"}, "ground_state": {"method": "r²SCAN", "program": "dft", "energy_above_hull_meV_per_atom": 0, "magnetic_order": "antiferromagnetic"}, "notes_on_the_results": {"notes": ["By Löwdin's projections, Co's d orbitals hold 7.94 electrons, and dxy + dx²−y² − (dxz + dyz)/2 − dz² is −0.02, with z along the axis of Vzz. These counts move charge from anions to cations, so they compare only between sites with like neighbours, and to about 0.03 electron. A positive imbalance makes Vzz more positive, but uneven p orbitals, which aren't counted, often outweigh it.", "At La1, La2 and Si, a coarser mesh of k-points may change the gradient by up to a quarter, or by 0.04 × 10²¹ V/m² where it is small.", "The gradients are those of the magnetic state, whose order, uneven filling of the orbitals or slight distortion can give a site a gradient or an asymmetry that the structure's symmetry forbids. Where it makes a site's atoms differ, the largest is given. Vzz runs from −5.60 to −4.38 at La2. An NQR line leaves out the hyperfine field of that order, which would split it.", "Where the asymmetry is near 1, Vzz's sign and axis say little.", "The remaining notes are on the crystal's structure and ground state.", "Only some starts reach its moments, and DFT often gives such a metal moments that the real one lacks, so this one's may not be real.", "In its magnetic order, a distortion shifts atoms by up to 0.01 Å, which is averaged out in the structure that is given."]}, "run_times": {"this_property": ["r²SCAN single point with electric field gradients, 2 runs (24 atoms, spin-polarised): 56 s (180 k-points) and 1.8 min (396 k-points) on 16 vCPUs (AMD EPYC).", "r²SCAN single point (24 atoms, 216 k-points, spin-polarised): 1.9 min on 16 vCPUs (AMD EPYC).", "Together these used 74 vCPU-minutes."]}}